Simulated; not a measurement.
{"formula": "La2Rh2Au", "space_group": "P4/mbm", "property": "relaxed structure and formation energy", "method": {"name": "r²SCAN", "program": "dft", "known_error": "On alloys and other crystals with few anions or none in our tests, it missed measured formation enthalpies by 0.05 eV per atom and volumes by 1.5% on average. Its competing phases and elements may have used any of our builds. Put on one zero, their energies agreed within 0.13 meV per atom in nine of ten, but about one magnetic run in fifty ended in another state."}, "notes": ["A learned potential took the relaxation's first steps, and DFT finished it. No distortion of lower symmetry was looked for, except any that an order of spins or orbitals brings, so the crystal may be unstable against one.", "The values with spin–orbit coupling rest on a further run, with no atom moved. All the others leave it out.", "The hull is built from a list of measured and predicted phases of these elements, in the same method. Most of those were relaxed by a learned potential and then loosely by DFT, which in a few left the potential's cell as it was.", "In our tests the cohesive energies of 22 transition metals missed by 0.4 eV per atom on average, and a compound carries its elements' errors in proportion.", "The states at the Fermi level are averaged over about 0.1 eV.", "The formation energy is relative to double hcp La, fcc Rh and fcc Au."], "values": {"formation_energy_eV_per_atom": -0.782, "energy_above_hull_meV_per_atom": 27, "cohesive_energy_eV_per_atom": 5.21, "band_gap_eV": 0.0, "states_at_fermi_level_per_eV_per_atom": 0.62, "unenhanced_sommerfeld_coefficient_mJ_per_K2_per_mol_of_atoms": 1.46, "density_g_per_cm3": 10.15, "volume_Å3_per_atom": 22.28, "magnetic_order": "none", "formation_energy_with_spin_orbit_eV_per_atom": -0.785, "band_gap_with_spin_orbit_eV": 0.0, "states_at_fermi_level_with_spin_orbit_per_eV_per_atom": 0.62, "dimensions_of_bonding": 3, "is_polar": false, "nearest_neighbours_Å": {"La–Rh": 2.82, "Rh–Au": 2.95}, "neighbours": {"La": "6 Rh (2 at 2.82 and 4 at 3.06 Å), 4 Au at 3.40 Å and 1 La at 3.76 Å", "Rh": "6 La (2 at 2.82 and 4 at 3.06 Å), 1 Rh at 2.86 Å and 2 Au at 2.95 Å", "Au": "4 Rh at 2.95 Å and 8 La at 3.40 Å"}, "shortest_distances_of_other_pairs_Å": {"Au–Au": 3.9}, "lowest_mixture_of_other_formulas": [{"formula": "LaRh", "space_group": "P6_3/mmc", "share_of_atoms": 0.4, "formation_energy_eV_per_atom": -0.812, "structure_is_from": "Alexandria"}, {"formula": "LaAu2", "space_group": "Imma", "share_of_atoms": 0.3, "formation_energy_eV_per_atom": -0.883, "structure_is_from": "the Materials Project"}, {"formula": "LaRh2", "space_group": "Fd-3m", "share_of_atoms": 0.3, "formation_energy_eV_per_atom": -0.731, "structure_is_from": "the Materials Project"}], "energy_above_that_mixture_meV_per_atom": 27}, "structure": {"cell": {"a": 7.555, "c": 3.903}, "sites": [["La", "4g", 0.1758, 0.6758, 0], ["Rh", "4h", 0.3664, 0.8664, 0.5], ["Au", "2b", 0, 0, 0.5]], "relaxed_in": "r²SCAN", "before_relaxation": {"source": "a calculated one from the Alexandria database", "space_group": "P4/mbm", "cell": {"a": 7.592, "c": 3.929}, "sites": [["La", "4g", 0.1743, 0.6743, 0], ["Rh", "4h", 0.3669, 0.8669, 0.5], ["Au", "2b", 0, 0, 0.5]]}}, "notes_on_the_results": {"notes": ["Another structure of this formula, one from Alexandria in space group Cmmm, lies 19 meV per atom below the crystal. That structure has a formation energy of −0.800 eV per atom and 23.3 Å³ per atom, and is listed with 5 atoms in its primitive cell. On its own mesh of k-points, that structure's gap is zero in r²SCAN.", "No lower state came from starting with parallel or opposed spins."]}, "run_times": {"relaxation_and_ground_state": ["The learned potential PET-MAD, first guess at the structure, which DFT may not use (10 atoms): 17 s on 4 vCPUs (AMD EPYC).", "r²SCAN single point, 9 runs (10 atoms): from 9 s (160 k-points, light settings) to 53 s (160 k-points, spin-polarised, light settings) on 4 vCPUs, summing to 3.1 min.", "r²SCAN single point, 3 runs (20 atoms, 96 k-points, spin-polarised, light settings): 15 to 22 s each on 16 vCPUs, summing to 53 s.", "r²SCAN relaxation (10 atoms, 180 k-points, 5 steps): 8 s on 16 vCPUs (AMD EPYC).", "r²SCAN single point with band energies (10 atoms, 192 k-points, bands at 106 k-points): 13 s on 16 vCPUs (Intel Xeon).", "r²SCAN single point with density of states (10 atoms, 108 k-points, 864-point k-mesh for the density of states): 50 s on 4 vCPUs (Intel Xeon).", "r²SCAN+SOC single point with density of states (10 atoms, 108 k-points, 864-point k-mesh for the density of states): 47 s on 16 vCPUs (Intel Xeon).", "Together these used 49 vCPU-minutes."]}}